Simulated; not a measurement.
{"formula": "Ca4PdO6", "space_group": "R-3c", "property": "Seebeck coefficient against doping and temperature", "of": {"carriers": "electrons"}, "method": {"name": "Boltzmann equation at a constant relaxation time, on HSE06's bands with spin–orbit coupling, as our own script fitted them to its levels and r²SCAN's", "program": "The DFT code and BoltzTraP2 26.3.1"}, "notes": ["BoltzTraP2 interpolated the bands from 105 k-points that symmetry leaves distinct, and misses further points near the edges by about 2 meV.", "Each mass is that of one parabolic band with as many electrons and the same conductivity or Seebeck coefficient.", "The values without an axis are for grains of all orientations side by side.", "While one sign of carrier conducts, the coefficient depends on how the relaxation time changes with energy, and not on its length. The second set of values has scattering in proportion to the density of states, which in doped crystals missed measurements by more, nearly always falling short, and sometimes had the wrong sign.", "Doping only moves the Fermi level in the static crystal's bands, which is crude at 10²¹ per cm³. Phonon drag and polarons are left out, and whether the crystal can be so doped or so heated isn't calculated.", "The remaining notes are on the crystal's structure and ground state.", "In our tests on compounds of Rh, Ir, Pd, Pt or Au with oxygen or a halogen, the gap in r²SCAN was typically 30 to 50% narrower than HSE06's, which may itself be too wide."], "caution": "Some of these results are doubtful; see the notes after them.", "values": {"net_doping_per_cm3": [1e+18, 1e+19, 1e+20, 1e+21], "seebeck_coefficient_microvolt_per_K": {"300 K": [-690, -492, -298, -128], "600 K": [-783, -585, -388, -198], "900 K": [-825, -627, -428, -233]}, "seebeck_coefficient_with_scattering_by_density_of_states_microvolt_per_K": {"300 K": [-602, -405, -218, -68], "600 K": [-716, -518, -322, -144], "900 K": [-777, -579, -382, -193]}, "seebeck_coefficient_by_axis_microvolt_per_K": {"a": {"300 K": [-683, -485, -291, -121], "600 K": [-776, -578, -380, -191], "900 K": [-819, -621, -423, -228]}, "c": {"300 K": [-710, -512, -317, -144], "600 K": [-800, -602, -404, -212], "900 K": [-837, -639, -441, -244]}}, "conductivity_over_relaxation_time_1e18_per_ohm_m_s": {"300 K": [0.012, 0.12, 1.2, 10], "600 K": [0.0093, 0.093, 0.92, 8.5], "900 K": [0.0076, 0.076, 0.76, 7.2]}, "conductivity_over_relaxation_time_by_axis_1e18_per_ohm_m_s": {"a": {"300 K": [0.013, 0.13, 1.3, 11], "600 K": [0.0098, 0.098, 0.97, 8.8], "900 K": [0.0078, 0.078, 0.77, 7.3]}, "c": {"300 K": [0.0089, 0.089, 0.9, 9.0], "600 K": [0.0083, 0.082, 0.82, 8.0], "900 K": [0.0073, 0.073, 0.73, 7.0]}}, "fermi_level_above_the_conduction_band_bottom_eV": {"300 K": [-0.13, -0.07, -0.01, 0.07], "600 K": [-0.34, -0.22, -0.1, 0.03], "900 K": [-0.57, -0.39, -0.21, -0.02]}, "conductivity_mass_in_electron_masses": {"300 K": [2.4, 2.4, 2.4, 2.7], "600 K": [3.0, 3.0, 3.1, 3.3], "900 K": [3.7, 3.7, 3.7, 3.9]}, "seebeck_mass_in_electron_masses": {"300 K": [4.6, 4.6, 4.6, 4.9], "600 K": [4.7, 4.7, 4.7, 4.7], "900 K": [4.3, 4.3, 4.3, 4.2]}, "highest_power_factor_over_relaxation_time_1e10_W_per_m_K2_s": {"300 K": 17, "600 K": 33, "900 K": 39}, "doping_at_that_power_factor_per_cm3": {"300 K": 7e+20, "600 K": 1e+21, "900 K": 1e+21}, "seebeck_coefficient_at_that_power_factor_microvolt_per_K": {"300 K": -147, "600 K": -198, "900 K": -233}, "gap_of_these_bands_eV": 3.59}, "structure": {"cell": {"a": 9.28, "c": 11.182}, "sites": [["Ca", "6a", 0, 0, 0.25], ["Ca", "18e", 0.3662, 0, 0.25], ["Pd", "6b", 0, 0, 0], ["O", "36f", 0.0331, 0.1917, 0.3957]], "relaxed_in": "r²SCAN", "starting_structure": "a calculated one from the Materials Project"}, "ground_state": {"method": "r²SCAN", "program": "dft", "energy_above_hull_meV_per_atom": 0, "magnetic_order": "none"}, "notes_on_the_results": {"notes": ["The bands are r²SCAN's, corrected by a fit to HSE06's own levels at 48 k-points. Near the edges the fit misses a point that is left out of it by about 10 meV, on average.", "The bands have a gap of 3.59 eV, against a gap of 2.24 eV in r²SCAN with spin–orbit coupling.", "Within 0.3 eV of their bottom, the conduction bands have minima at Γ (one valley, shared by 2 bands), at Γ (one valley, 0.20 eV higher) and at Γ (one valley, 0.22 eV higher).", "The highest power factor is sought among the dopings of 10¹⁷ to 10²¹ per cm³ that give the coefficient the carriers' own sign, and leave the Fermi level within 0.5 eV of the gap. At 600 and 900 K it is still rising at one of those limits."], "on_the_method": {"known_error": "In our only tests with gaps over 1 eV in r²SCAN, on three oxides and TiCoSb, whose gaps reach 2.2 eV, it fell short of all 14 measured coefficients, typically by a third."}}, "run_times": {"this_property": ["r²SCAN+SOC single point with band energies, 5 runs (22 atoms, 32 k-points): from 16 s (bands at 4 k-points) to 54 s (bands at 55 k-points) on 16 vCPUs (AMD EPYC), summing to 2.5 min.", "Gaussian-process model of a hybrid's correction to the bands, 4 runs: 1 to 2 s each on 4 vCPUs (AMD EPYC), summing to 6 s.", "HSE06+SOC single point with band energies, 7 runs (22 atoms, 3×3×3 k-mesh, bands at 6 k-points, light settings): 2.0 to 3.1 min each on 32 vCPUs (AMD EPYC), summing to 16 min.", "BoltzTraP2, band interpolation and Boltzmann transport (22 atoms, 20 bands, 105 irreducible k-points): 4 s on 4 vCPUs (AMD EPYC).", "BoltzTraP2, band interpolation and search for valleys (22 atoms, 20 bands, 105 irreducible k-points): 2 s on 4 vCPUs (AMD EPYC).", "Together these used 9.3 vCPU-hours."]}}